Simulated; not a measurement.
{"formula": "ZrSiSb2", "space_group": "Pm", "property": "Bader charges", "method": {"name": "r²SCAN, with Bader's analysis of the density", "program": "our DFT code", "known_error": "In our tests on over 100 crystals, our DFT code's and VASP's mean charges of an element differed by 0.01 e in the median, and by about 0.3 e at most, in perchlorates, where our DFT code's match a calculation with all the electrons."}, "notes": ["Sites are numbered by element in the order of the structure's list, and are given only where an element's atoms differ by 0.05 e or more.", "A Bader charge is not an oxidation state: in a salt it's usually smaller, and in an alloy it also counts how the atoms share the space.", "Our own script averages the atoms' charges, and gives any maximum of the density on a bond between two like atoms of a non-metal or metalloid to those atoms.", "Electrons between the atoms, as in an electride, count as an atom's unless the density has a maximum there.", "The values leave out spin–orbit coupling."], "structure": {"cell": {"a": 4.172, "b": 3.971, "c": 5.812, "beta": 110.97}, "sites": [["Zr", "1a", 0, 0, 0], ["Si", "1b", 0.0851, 0.5, 0.3563], ["Sb", "1a", 0.6872, 0, 0.4192], ["Sb", "1b", 0.4161, 0.5, 0.8293]], "relaxed_in": "r²SCAN", "starting_structure": "a calculated one from the Alexandria database"}, "values": {"mean_charges_e": {"Zr": 1.49, "Si": -0.33, "Sb": -0.58}, "charges_of_unlike_sites_e": {"Sb1": -0.39, "Sb2": -0.77}, "mean_basin_volumes_Å3": {"Zr": 15.3, "Si": 18.7, "Sb": 27.9}}, "ground_state": {"method": "r²SCAN", "program": "our DFT code", "energy_above_hull_meV_per_atom": 56, "magnetic_order": "none"}, "run_times": {"this_property": ["Our DFT code, r²SCAN single point with Bader charges (4 atoms, 2,376 k-points): 14 s on 16 vCPUs (AMD EPYC)."]}}